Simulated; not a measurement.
{"formula": "Sr2MgIr2", "space_group": "C2/c", "property": "magnetic moments under pressure", "method": {"name": "r²SCAN, from cells of slightly less and more volume with the shape and atoms relaxed, at 0 K", "program": "dft", "known_error": "In our tests of r²SCAN on three strongly magnetic metals, the net moment's fall with pressure was within 12% of the measured one in two of them, but three times too small in YFe₂, and in 29 crystals whose d ln m/d ln V was 1 or more, another meta-GGA found no magnetic order in half, and typically differed by a factor of two in the rest."}, "notes": ["The values leave out spin–orbit coupling."], "caution": "The crystal's structure or ground state is in some doubt; see the notes after the results.", "values": {"log_moment_slope_with_log_volume": 3.02, "hydrostatic_bulk_modulus_GPa": 60.2}, "structure": {"cell": {"a": 10.104, "b": 6.019, "c": 8.182, "beta": 102.4}, "sites": [["Sr", "8f", 0.1489, 0.1388, 0.1471], ["Mg", "4e", 0, 0.5905, 0.25], ["Ir", "8f", 0.1419, 0.3507, 0.508]], "relaxed_in": "r²SCAN", "starting_structure": "a calculated one from the Alexandria database"}, "ground_state": {"method": "r²SCAN", "program": "dft", "energy_above_hull_meV_per_atom": 62, "magnetic_order": "ferromagnetic", "kind_of_order_is_decided_in_this_method": false}, "notes_on_the_results": {"notes": ["With 2% less and more volume (steps of 0.02 in ln V), and the shape and atoms relaxed, in the same magnetic order, the pressure changes by +1.26 and −1.15 GPa, which is a bulk modulus of 60.2 GPa. Each 1% of volume changes a by 0.33%, b by 0.44% and c by 0.23%, and the angles too.", "The integral of the spin density's size, which is 0.11 μB per atom, changes by −6.06% when squeezed and by +6.02% when stretched, so d ln m/d ln V is 3.02. The net moment changes by −0.019 and +0.018 μB per formula unit.", "The remaining notes are on the crystal's structure and ground state.", "Another structure of this formula, one from Alexandria in space group Immm, lies 15 meV per atom below the crystal.", "The magnetic order is undecided, since the lowest states are too close to rank with confidence. DFT often gives a metal weak moments that the real one lacks, so this one's may not be real."]}, "run_times": {"this_property": ["r²SCAN relaxation in a fixed cell, 7 runs (10 atoms, 384 k-points, spin-polarised): from 41 s to 2.9 min (both of those: 4 steps) on 16 vCPUs, summing to 11 min."]}}